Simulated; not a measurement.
{"subject": "Diffusion of one Re adatom on Pd(111)", "series": ["Adatoms on Pd(111), in which the adatom changes", "Re adatoms on metals' close-packed faces, in which the substrate's metal changes"], "substrate": "The cell has Pd₆₄ and one adatom, in 10.96 × 10.96 Å at 60°, and is 22.1 Å high. It was cut from the fcc crystal (a = 3.875 Å in PBEsol), with close-packed rows along x, and its lowest 32 atoms are held. The clean slab was relaxed in each semilocal method, also from one random shake, which found nothing lower by over 0.02 eV. No other reconstruction was tried, whatever the real face does.", "method": {"PBEsol": "Plane-wave PAW in the DFT code, with a cutoff of 420 eV (the middle of a smooth one), 3 × 3 k-points centred on Γ, Gaussian smearing of 0.15 eV extrapolated to zero, and a dipole correction. Spin is collinear, with a free moment. Each site and saddle is converged to 0.03 eV/Å on DFT's own forces, and each saddle's DFT curvature along its path is negative or nearly zero, unless a doubt says otherwise. Forces had an SCF tolerance of 1e-6 eV an atom, which is looser than the default. Each energy had the default, and the program's search for lower electronic states. In a magnetic slab that search keeps the order of the slab's moments.", "r²SCAN+rVV10": "Converged in the same way at its own lattice constant (+0.4%), with a cutoff of 450 eV. PBEsol's points didn't give its barriers, so it had a search of its own, from those paths.", "RPBE": "Converged in the same way at its own lattice constant (+2.7%), with a cutoff of 420 eV. PBEsol's points didn't give its barriers, so it had a search of its own, from those paths.", "search": "The learned potential PET-MAD-S v1.6.0 and then PET-OMAD-S v1.0.0, corrected to this case's 20 PBEsol points, proposed the structures. From 6 unlike places it found 3 sites and traced 3 paths between sites, and 6 exchanges with one surface atom, of which DFT followed the lowest if it came within about 0.6 eV of the hops. Every energy here is DFT's, but which sites a saddle joins, and the stability of each point in other directions, rest on that corrected potential. An exchange that DFT didn't follow can still end far below the adatom's lowest site.", "left_out": "The energies have no zero-point or thermal part, and no spin–orbit coupling. The cell is neutral, and the surface has no defects but those named."}, "known_errors": ["Against 87 measured barriers on flat faces, mostly of metals, r²SCAN+rVV10's median error is 26% (0.08 eV), more often too high than too low, which misses our mark of 20%. Between cases that share an adatom or a substrate and differ by over 0.1 eV, it has the right order in 169 of 186 pairs, with a mean error of 47% of the mean difference. The measurements have errors too, and those of different laboratories sometimes differ severalfold. On the 67 that all three have, the median errors are 25% in r²SCAN+rVV10, 26% in PBEsol and 19% in RPBE.", "Against 26 measured adsorption energies of metal atoms, nearly all on metals, r²SCAN+rVV10's median error is 26% (0.53 eV; always guessing the measured median gives 15%), and it binds too strongly in 21. That misses our mark of 10%.", "A harder search from other starts, begun on another potential, was made for 24 random cases of this sort. It changed none of 31 barriers by over 0.03 eV, and 2 more had a value in only one of the searches. Rearranged structures are only met by chance, and it met one over 0.1 eV below the usual search's lowest in 1 of those cases. In one its lowest site was 1.6 eV (20%) higher.", "In 15 random cases on flat metals, two more layers with a finer k-mesh and more vacuum changed barriers by a mean of 0.01 eV (2% of their mean size) and at most 0.03 eV, and adsorption energies by a mean of 0.04 eV (1% or less of their mean size) and at most 0.14 eV. In 1 case the larger cell gave no barrier. In one more the two cells' lowest sites were unlike structures, 2.8 eV apart.", "In 11 random cases on flat metals, a wider cell changed barriers by a mean of 0.01 eV (3% of their mean size) and at most 0.07 eV, and adsorption energies by a mean of 0.04 eV (1% of their mean size) and at most 0.11 eV. In one more the two cells' lowest sites were unlike structures, 1.1 eV apart."], "meanings": "An adsorption energy is from the clean slab and the free atom, and is negative where the atom binds. A barrier for hopping is the highest saddle on the lowest route that was found from the adatom's lowest site to a copy of it, less that site's energy. A structure counts as rearranged, and not as a site, if an atom of the slab has left its place, or if the adatom lies over 2 Å below where it would touch the slab from above (by covalent radii). In an exchange the adatom takes a surface atom's place, and that atom becomes the adatom. Its barrier also counts from the lowest site.", "doubts": ["Some of these results are doubtful; see the notes after them."], "energies_eV": {"barrier for hopping, in the easiest direction": {"PBEsol": 0.081, "r²SCAN+rVV10": 0.085, "RPBE": 0.062}, "barrier for exchange with a surface atom": {"RPBE": 0.478}, "adsorption energy": {"PBEsol": -4.988, "r²SCAN+rVV10": -4.273, "RPBE": -3.531}}, "agreement_between_methods": ["The barrier for hopping spans 0.023 eV among these 3 methods, or 30% of their mean size.", "The adsorption energy spans 1.457 eV among these 3 methods, or 34% of their mean size.", "They agree on the sign of each energy that more than one of them gives."], "rates_per_second": {"about": "At 25, 100, 250 and 400 °C, for crossing one copy of that saddle from the site that its barrier counts from, by transition-state theory with no tunnelling or recrossing. Every method takes PBEsol's prefactors, which treat the adatom alone, on a held slab, as a quantum harmonic oscillator. The prefactors haven't been checked against measurements, and an error of 0.1 eV in a barrier changes a rate 49-fold at 25 °C and 5.6-fold at 400 °C.", "hopping, in the easiest direction": {"prefactor": "3.6e12, 3.6e12, 3.6e12, 3.6e12 (from vibrations of 3.9, 3.9 and 4.2 THz at the site, and 4.1 and 4.3 THz across the saddle)", "note": "The barrier is under 3 kT from 25 °C in RPBE, and from 100 °C in PBEsol and r²SCAN+rVV10. The motion is then no longer by separate hops, and the rate is only a scale.", "PBEsol": "1.6e11, 2.9e11, 6.0e11, 8.9e11", "r²SCAN+rVV10": "1.3e11, 2.6e11, 5.5e11, 8.3e11", "RPBE": "3.3e11, 5.3e11, 9.1e11, 1.2e12", "fastest_over_slowest": "2.4, 2, 1.7, 1.5"}, "exchange with a surface atom": {"prefactor": "3.6e12, 3.6e12, 3.6e12, 3.6e12 (assumed to be that for hopping in the easiest direction, so these rates may be tenfold off or more)", "RPBE": "3.0e4, 1.3e6, 9.0e7, 9.5e8"}}, "routes_in_PBEsol": {"barrier for hopping, in the easiest direction": "Routes of this height span the whole plane. On the corrected potential one of them has 4 moves, of 0.8, 0.8, 0.8 and 0.8 Å, and advances by (-1.4, 2.4) Å."}, "sites_and_saddles_in_PBEsol": {"lowest site": {"place": "an fcc hollow (above no atom of the second layer)", "nearest_neighbours_A": "3 Pd at 2.30", "height_over_the_clean_slab's_outermost_atom_A": 1.46, "most_displaced_atom_of_the_slab": "Pd, by 0.25 Å", "adatom's_Bader_charge_e": 0.54, "adatom's_Hirshfeld_moment_muB": -1.18, "cell's_moment_muB": 3.42, "change_in_the_work_function_eV": -0.4, "atoms_around_the_adatom_A": "Re 0.00 0.00 0.00; Pd -1.58 -0.91 -1.40; Pd 0.00 1.83 -1.40; Pd 1.58 -0.91 -1.40; Pd 0.00 -3.15 -1.41; Pd -2.73 1.58 -1.41; Pd 2.73 1.58 -1.41; Pd -1.36 0.79 -3.64; Pd 0.00 -1.57 -3.64; Pd 1.36 0.79 -3.64"}, "saddle of the hop": {"energy_over_the_lowest_site_eV": 0.081, "place": "0.4 Å from a bridge", "nearest_neighbours_A": "2 Pd at 2.29, 1 Pd at 2.42", "height_over_the_clean_slab's_outermost_atom_A": 1.48, "most_displaced_atom_of_the_slab": "Pd, by 0.30 Å", "adatom's_Bader_charge_e": 0.52, "adatom's_Hirshfeld_moment_muB": -1.44, "cell's_moment_muB": 3.13, "change_in_the_work_function_eV": -0.42, "adatom's_rough_share_of_the_motion_along_the_path": 0.55, "atoms_around_the_adatom_A": "Re 0.00 0.00 0.00; Pd -0.48 1.64 -1.53; Pd 1.18 -1.24 -1.53; Pd -1.77 -1.02 -1.29; Pd 2.22 1.28 -1.28; Pd -3.16 1.37 -1.46; Pd -0.39 -3.42 -1.46; Pd 0.98 0.57 -3.66; Pd -1.75 0.57 -3.69; Pd -0.38 -1.80 -3.69"}}, "in_the_other_searches": {"r²SCAN+rVV10": {"lowest site": {"place": "an fcc hollow (above no atom of the second layer)", "nearest_neighbours_A": "3 Pd at 2.42", "size_of_the_adatom's_moment_muB": 3.15}, "saddle of the easiest hop": {"place": "0.4 Å from a bridge", "nearest_neighbours_A": "2 Pd at 2.38, 1 Pd at 2.53", "size_of_the_adatom's_moment_muB": 3.06}}, "RPBE": {"lowest site": {"place": "an fcc hollow (above no atom of the second layer)", "nearest_neighbours_A": "3 Pd at 2.38", "size_of_the_adatom's_moment_muB": 2.22}, "saddle of the easiest hop": {"place": "0.3 Å from an hcp hollow (above an atom of the second layer)", "nearest_neighbours_A": "2 Pd at 2.36, 1 Pd at 2.45", "size_of_the_adatom's_moment_muB": 2.28}}}, "clean_surface": {"work_function_eV": {"PBEsol": 5.4, "r²SCAN+rVV10": 5.29, "RPBE": 5.04}, "top_layer's_d_band_centre_from_the_Fermi_level_eV": {"PBEsol": {"Pd": -1.79}}, "largest_Hirshfeld_moment_of_an_atom_muB": {"PBEsol": 0.0, "r²SCAN+rVV10": 0.5, "RPBE": 0.41}}, "free_atom": {"moment_muB": {"PBEsol": 5.0, "r²SCAN+rVV10": 5.0, "RPBE": 5.0}}, "notes_on_the_results": {"doubts": ["The methods give the adatom unlike spins at its lowest site, with 1.2 μB in PBEsol, 3.2 μB in r²SCAN+rVV10 and 2.2 μB in RPBE.", "The clean slab is magnetic in r²SCAN+rVV10 (up to 0.50 μB on an atom) and RPBE (up to 0.41 μB on an atom), but not in PBEsol. That magnetism may be an error of the functional, which its values then carry."]}, "run_times": ["r²SCAN+rVV10 relaxation of a bulk metal in the DFT code (1 atoms): 9 s on 8 vCPUs (AMD EPYC).", "r²SCAN+rVV10 relaxation of a clean slab (64 atoms): 696 s on 16 vCPUs (AMD EPYC).", "PBEsol relaxation of a bulk metal in the DFT code (1 atoms): 7 s on 8 vCPUs (AMD EPYC).", "PBEsol relaxation of a clean slab, 2 runs (64 atoms): 76 to 222 s each on 16 vCPUs (AMD EPYC).", "search for sites and paths on the learned potential PET-MAD-S v1.6.0 (65 atoms): 167 s on 8 vCPUs (Intel Xeon).", "PBEsol single points that steer the search in the DFT code, 5 runs (65 atoms): 12 to 17 s each on one H100.", "search for sites and paths on the learned potential PET-OMAD-S v1.0.0, corrected to the DFT points so far, 4 runs (65 atoms): 186 to 290 s each on 8 vCPUs (Intel Xeon).", "PBEsol points that settle a minimum, and its search for lower states, in the DFT code (65 atoms): 35 s on one H100.", "PBEsol points that settle a saddle, and its search for lower states, in the DFT code, 2 runs (65 atoms): 36 to 49 s each on one H100.", "PBEsol single point of a clean slab, with the search for lower states, in the DFT code (64 atoms): 229 s on 16 vCPUs (AMD EPYC).", "PBEsol states of a free atom in the DFT code (1 atoms): 11 s on 8 vCPUs (AMD EPYC).", "PBEsol single points for the adatom's vibrations in the DFT code, 2 runs (65 atoms): 30 to 31 s each on one H100.", "r²SCAN+rVV10 single point of a clean slab, with the search for lower states, in the DFT code (64 atoms): 250 s on 16 vCPUs (AMD EPYC).", "r²SCAN+rVV10 states of a free atom in the DFT code (1 atoms): 34 s on 8 vCPUs (AMD EPYC).", "r²SCAN+rVV10 points that settle a minimum, and its search for lower states, in the DFT code, 2 runs (65 atoms): 49 to 50 s each on one H100.", "r²SCAN+rVV10 points that settle a saddle, and its search for lower states, in the DFT code, 2 runs (65 atoms): 50 to 62 s each on one H100.", "search for sites and paths on the learned potential PET-OMat-S v1.0.0, corrected to the DFT points so far, 7 runs (65 atoms): 135 to 263 s each on 8 vCPUs (AMD EPYC, Intel Xeon).", "r²SCAN+rVV10 single points that steer the search in the DFT code, 3 runs (65 atoms): 24 to 35 s each on one H100.", "RPBE relaxation of a bulk metal in the DFT code (1 atoms): 12 s on 8 vCPUs (AMD EPYC).", "RPBE relaxation of a clean slab, 2 runs (64 atoms): 30 to 203 s each on 16 vCPUs (AMD EPYC).", "RPBE single point of a clean slab, with the search for lower states, in the DFT code (64 atoms): 193 s on 16 vCPUs (AMD EPYC).", "RPBE states of a free atom in the DFT code (1 atoms): 10 s on 8 vCPUs (AMD EPYC).", "RPBE points that settle a minimum, and its search for lower states, in the DFT code, 4 runs (65 atoms): 34 to 44 s each on one H100.", "RPBE points that settle a saddle, and its search for lower states, in the DFT code, 4 runs (65 atoms): 42 to 45 s each on one H100.", "RPBE single points that steer the search in the DFT code, 3 runs (65 atoms): 21 to 30 s each on one H100."]}